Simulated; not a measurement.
{"formula": "PdIn8Sn2", "space_group": "C2/m", "property": "plasma frequency and Fermi velocity", "method": {"name": "r²SCAN", "program": "The DFT code and BoltzTraP2 26.3.1", "known_error": "In our tests on 28 metals, its plasma frequencies missed the measured ones by 13% in the median and were mostly too high, most of all in the magnets Fe and FeSn, at 1.7 and 2.6 times the measured."}, "notes": ["BoltzTraP2 interpolated the bands from 12841 irreducible k-points. The sums over the Fermi surface are at 300 K, without spin–orbit coupling. The plasma frequency is Drude's, unscreened. All electrons are taken to have one mean free path λ, which isn't calculated. Correlations that make electrons heavier are left out.", "The remaining notes are on the crystal's structure and ground state.", "r²SCAN puts grey tin, the reference for Sn, about 0.1 eV per atom too far below white tin, the metal (against the real difference in Mehl et al., arXiv:2010.07168). So a metal's formation energy can be about 0.1 eV too high for each Sn atom, as our fit to measured intermetallics also finds, with a wide scatter. That changes its energy above the hull only where elemental Sn is a competing phase."], "caution": "The crystal's structure or ground state is in some doubt; see the notes after the results.", "structure": {"cell": {"a": 20.234, "b": 4.353, "c": 6.559, "beta": 98.79}, "sites": [["Pd", "2a", 0, 0, 0], ["In", "4i", 0.1361, 0, 0.9586], ["In", "4i", 0.0856, 0, 0.3808], ["In", "4i", 0.2795, 0, 0.7794], ["In", "4i", 0.5246, 0, 0.7534], ["Sn", "4i", 0.3322, 0, 0.3609]], "relaxed_in": "r²SCAN", "starting_structure": "a calculated one from the Alexandria database"}, "values": {"plasma_frequency_eV": 5.85, "rms_fermi_velocity_1e5_m_per_s": 9.37, "resistivity_times_mean_free_path_1e-16_ohm_m2": 14.2, "lowest_plasma_frequency_eV": 4.78, "highest_plasma_frequency_eV": 6.39, "resistivity_times_mean_free_path_along_best_axis_1e-16_ohm_m2": 12.3, "resistivity_times_mean_free_path_along_worst_axis_1e-16_ohm_m2": 20.4}, "ground_state": {"method": "r²SCAN", "program": "dft", "energy_above_hull_meV_per_atom": 64, "magnetic_order": "none"}, "notes_on_the_results": {"notes": ["The plasma frequency is 6.39 eV along b, 6.23 at 19° from the normal to the ab plane and 4.78 at 19° from a, with a root mean square of 5.85. On their own k-mesh, these sums have 0.39 states per eV and atom at the Fermi level.", "The resistivity times λ is 12.3 × 10⁻¹⁶ Ω m² along b, 12.4 at 18° from the normal to the ab plane and 20.4 at 18° from a, with a harmonic mean of 14.2.", "The remaining notes are on the crystal's structure and ground state.", "The crystal's relaxation moved far from the starting structure."]}, "run_times": {"this_property": ["r²SCAN single point with band energies, 20 runs (11 atoms, 162 k-points): from 11 s (bands at 82 k-points) to 72 s (bands at 1,567 k-points) on 16 vCPUs (AMD EPYC), summing to 15 min.", "BoltzTraP2, band interpolation and Boltzmann transport, 4 runs (11 atoms, 9 bands): from 7 s (82 irreducible k-points) to 22 s (1,567 irreducible k-points) on 4 vCPUs (AMD EPYC), summing to 52 s.", "BoltzTraP2, band interpolation and Boltzmann transport, 2 runs (11 atoms, 9 bands): 54 s (4,521 irreducible k-points) and 8.4 min (12,841 irreducible k-points) on 32 vCPUs.", "Together these used 9.1 vCPU-hours."]}}